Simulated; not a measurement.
{"formula": "K2TeS3", "space_group": "P2_1/c", "property": "Seebeck coefficient against doping and temperature", "of": {"carriers": "holes"}, "method": {"name": "Boltzmann equation at a constant relaxation time, on HSE06's bands with spin–orbit coupling, as our own script fitted them to its levels and r²SCAN's", "program": "The DFT code and BoltzTraP2 26.3.1", "known_error": "In our only tests with gaps over 1 eV in r²SCAN, on three oxides and TiCoSb, whose gaps reach 2.2 eV, it fell short of all 14 measured coefficients, typically by a third."}, "notes": ["BoltzTraP2 interpolated the bands from 199 k-points that symmetry leaves distinct, and misses further points near the edges by about 2 meV.", "Each mass is that of one parabolic band with as many holes and the same conductivity or Seebeck coefficient.", "The values without an axis are for grains of all orientations side by side. In so low a symmetry the axes are the conductivity's principal ones, which are found anew at each doping and temperature.", "While one sign of carrier conducts, the coefficient depends on how the relaxation time changes with energy, and not on its length. The second set of values has scattering in proportion to the density of states, which in doped crystals missed measurements by more, nearly always falling short, and sometimes had the wrong sign.", "Doping only moves the Fermi level in the static crystal's bands, which is crude at 10²¹ per cm³. Phonon drag and polarons are left out, and whether the crystal can be so doped or so heated isn't calculated.", "The remaining notes are on the crystal's structure and ground state.", "The gap in r²SCAN+rVV10 is typically 20 to 30% too narrow, by our tests."], "caution": "Some of these results are doubtful; see the notes after them.", "structure": {"cell": {"a": 6.31, "b": 8.932, "c": 14.576, "beta": 115.59}, "sites": [["K", "4e", 0.0088, 0.1064, 0.2468], ["K", "4e", 0.3367, 0.6306, 0.584], ["Te", "4e", 0.285, 0.1741, 0.5795], ["S", "4e", 0.0762, 0.6351, 0.913], ["S", "4e", 0.1849, 0.1646, 0.9379], ["S", "4e", 0.4793, 0.1612, 0.2184]], "relaxed_in": "r²SCAN+rVV10", "starting_structure": "a measured one from the Crystallography Open Database"}, "values": {"net_doping_per_cm3": [1e+18, 1e+19, 1e+20, 1e+21], "seebeck_coefficient_microvolt_per_K": {"300 K": [738, 539, 340, 135], "600 K": [778, 580, 381, 180], "900 K": [811, 613, 414, 216]}, "seebeck_coefficient_with_scattering_by_density_of_states_microvolt_per_K": {"300 K": [752, 553, 354, 155], "600 K": [798, 599, 401, 201], "900 K": [824, 625, 427, 227]}, "seebeck_coefficient_by_axis_microvolt_per_K": {"best conducting": {"300 K": [735, 536, 337, 128], "600 K": [775, 577, 378, 178], "900 K": [812, 614, 415, 218]}, "second": {"300 K": [735, 537, 338, 139], "600 K": [774, 576, 377, 175], "900 K": [802, 604, 405, 206]}, "third": {"300 K": [750, 552, 353, 147], "600 K": [793, 594, 396, 197], "900 K": [827, 629, 430, 233]}}, "conductivity_over_relaxation_time_1e18_per_ohm_m_s": {"300 K": [0.0019, 0.019, 0.19, 1.6], "600 K": [0.0013, 0.013, 0.12, 1.1], "900 K": [0.00099, 0.0099, 0.098, 0.91]}, "conductivity_over_relaxation_time_by_axis_1e18_per_ohm_m_s": {"best conducting": {"300 K": [0.0027, 0.027, 0.27, 2.3], "600 K": [0.0017, 0.017, 0.17, 1.5], "900 K": [0.0013, 0.013, 0.13, 1.2]}, "second": {"300 K": [0.0022, 0.021, 0.21, 1.8], "600 K": [0.0014, 0.014, 0.14, 1.2], "900 K": [0.0011, 0.011, 0.11, 0.97]}, "third": {"300 K": [0.00091, 0.0091, 0.09, 0.81], "600 K": [0.00066, 0.0066, 0.066, 0.61], "900 K": [0.00056, 0.0056, 0.056, 0.53]}}, "fermi_level_below_the_valence_band_top_eV": {"300 K": [-0.19, -0.13, -0.07, 0.0], "600 K": [-0.4, -0.29, -0.17, -0.03], "900 K": [-0.63, -0.45, -0.27, -0.08]}, "conductivity_mass_in_electron_masses": {"300 K": [15, 15, 15, 17], "600 K": [22, 22, 23, 25], "900 K": [28, 28, 29, 31]}, "seebeck_mass_in_electron_masses": {"300 K": [6.6, 6.6, 6.5, 5.3], "600 K": [4.5, 4.5, 4.5, 4.0], "900 K": [3.9, 3.9, 3.9, 3.7]}, "highest_power_factor_over_relaxation_time_1e10_W_per_m_K2_s": {"300 K": 3.5, "600 K": 3.7, "900 K": 4.3}, "doping_at_that_power_factor_per_cm3": {"300 K": 5e+20, "600 K": 8e+20, "900 K": 1e+21}, "seebeck_coefficient_at_that_power_factor_microvolt_per_K": {"300 K": 195, "600 K": 197, "900 K": 216}, "gap_of_these_bands_eV": 3.19}, "ground_state": {"method": "r²SCAN+rVV10", "program": "dft", "energy_above_hull_meV_per_atom": 0, "magnetic_order": "none"}, "notes_on_the_results": {"notes": ["The holes are so heavy that they may hop rather than move in bands, which the calculation assumes.", "The bands are r²SCAN's, corrected by a fit to HSE06's own levels at 34 k-points. Near the edges the fit misses a point that is left out of it by about 6 meV, on average.", "The bands have a gap of 3.19 eV, against a gap of 2.57 eV in r²SCAN with spin–orbit coupling.", "Within 0.3 eV of their top, the valence bands have maxima at Γ (one valley), at a point near k = (0.28, 0.25, −0.48) (4 valleys, 0.13 eV lower), at the zone-boundary point k = (0, 0.5, 0.5) (one valley, 0.19 eV lower), at the zone-boundary point k = (0.5, 0.5, 0) (one valley, 0.20 eV lower) and further off at other points. Here k is in the reciprocal axes of the conventional cell. Near the valence band's top the fit misses one of HSE06's own levels by 51 meV, so a valley there may be only the fit's, and the holes' masses and coefficients may be well off. Valleys with a barrier of under 15 meV between them count as one.", "The highest power factor is sought among the dopings of 10¹⁷ to 10²¹ per cm³ that give the coefficient the carriers' own sign, and leave the Fermi level within 0.5 eV of the gap. At 900 K it is still rising at one of those limits."]}, "run_times": {"this_property": ["r²SCAN single point (24 atoms, 12 k-points): 22 s on 4 vCPUs (AMD EPYC).", "r²SCAN single point (24 atoms, 48 k-points): 14 s on 16 vCPUs (AMD EPYC).", "r²SCAN single point with band energies, 5 runs (24 atoms, 12 k-points): from 9 s (bands at 10 k-points) to 18 s (bands at 43 k-points) on 16 vCPUs (AMD EPYC), summing to 62 s.", "r²SCAN+SOC single point with band energies, 7 runs (24 atoms, 12 k-points): from 11 s (bands at 8 k-points) to 2.2 min (bands at 68 k-points) on 16 vCPUs, summing to 8.9 min.", "Gaussian-process model of a hybrid's correction to the bands, 3 runs: 1 to 2 s each on 4 vCPUs (AMD EPYC), summing to 4 s.", "HSE06+SOC single point with band energies, 4 runs (24 atoms, 6 k-points, light settings): from 2.5 min (bands at 6 k-points) to 5.7 min (bands at 9 k-points) on 32 vCPUs (Intel Xeon), summing to 14 min.", "BoltzTraP2, band interpolation and Boltzmann transport (24 atoms, 30 bands, 199 irreducible k-points): 2 s on 4 vCPUs (AMD EPYC).", "BoltzTraP2, band interpolation and search for valleys (24 atoms, 30 bands, 199 irreducible k-points): 1 s on 4 vCPUs (AMD EPYC).", "Together these used 10 vCPU-hours."]}}